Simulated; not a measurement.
{"formula": "PuPtH6", "space_group": "R-3m", "property": "plasma frequency and Fermi velocity", "method": {"name": "r²SCAN", "program": "The DFT code and BoltzTraP2 26.3.1", "known_error": "In our tests on 28 metals, its plasma frequencies missed the measured ones by 13% in the median and were mostly too high, most of all in the magnets Fe and FeSn, at 1.7 and 2.6 times the measured."}, "notes": ["BoltzTraP2 interpolated the bands from 391 irreducible k-points. The sums over the Fermi surface are at 300 K, without spin–orbit coupling, averaged over magnetic domains. The plasma frequency is Drude's, unscreened. All electrons are taken to have one mean free path λ, which isn't calculated. Correlations that make electrons heavier are left out.", "In reality an actinide's 5f bands are much changed by spin–orbit coupling and by correlation, which are left out, so these figures are only a rough guide wherever those bands reach the Fermi level.", "These are the figures of the magnetic order that is given, and can change much with that order.", "The remaining notes are on the crystal's structure and ground state.", "A partly filled 5f shell has several states in r²SCAN, and a calculation can end in one that is up to 0.1 eV per atom above the lowest, with another gap and another ranking of the magnetic orders. In our tests, r²SCAN's volumes for metals with moments on plutonium ran from 6% too small to 10% too large.", "The ground state's moments on plutonium are the spins alone, without the orbital moments that spin–orbit coupling brings. The real moments on plutonium, and their order, may be quite different, and in many such metals they vanish.", "DFT can miss strong correlation in the 5f bands of plutonium, so the real states at the Fermi level may be quite different.", "r²SCAN can give a metal moments that are too large, or that the real one lacks, and can choose the wrong order."], "values": {"plasma_frequency_eV": 1.56, "rms_fermi_velocity_1e5_m_per_s": 1.93, "resistivity_times_mean_free_path_1e-16_ohm_m2": 47.0, "lowest_plasma_frequency_eV": 1.42, "highest_plasma_frequency_eV": 1.62, "resistivity_times_mean_free_path_along_best_axis_1e-16_ohm_m2": 44.4, "resistivity_times_mean_free_path_along_worst_axis_1e-16_ohm_m2": 53.4}, "structure": {"cell": {"a": 4.612, "c": 12.225}, "sites": [["Pu", "3a", 0, 0, 0], ["Pt", "3b", 0, 0, 0.5], ["H", "18h", 0.1621, 0.8379, 0.2428]], "relaxed_in": "r²SCAN", "starting_structure": "a calculated one from the Alexandria database"}, "ground_state": {"method": "r²SCAN", "program": "dft", "energy_above_hull_meV_per_atom": 0, "magnetic_order": "antiferromagnetic"}, "notes_on_the_results": {"notes": ["The plasma frequency is 1.62 eV in the ab plane and 1.42 along c, with a root mean square of 1.56. On their own k-mesh, these sums have 0.23 states per eV and atom at the Fermi level.", "The resistivity times λ is 44.4 × 10⁻¹⁶ Ω m² in the ab plane and 53.4 along c, with a harmonic mean of 47.0.", "The remaining notes are on the crystal's structure and ground state.", "Spin–orbit coupling takes the ground state's density of states at the Fermi level from 0.24 to 0.46 per eV per atom."]}, "run_times": {"this_property": ["r²SCAN single point with band energies, 3 runs (16 atoms, 800 k-points, spin-polarised): from 66 s (bands at 144 k-points) to 1.9 min (bands at 320 k-points) on 16 vCPUs (Intel Xeon), summing to 4.4 min.", "BoltzTraP2, band interpolation and Boltzmann transport, 2 runs (16 atoms, 12 bands): 6 s (391 irreducible k-points) and 8 s (144 irreducible k-points) on 4 vCPUs (Intel Xeon).", "Together these used 72 vCPU-minutes."]}}